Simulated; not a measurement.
{"formula": "Ba3NbO6", "space_group": "P1", "property": "Bader charges", "method": {"name": "r²SCAN, with Bader's analysis of the density", "program": "our DFT code", "known_error": "In our tests on over 100 crystals, our DFT code's and VASP's mean charges of an element differed by 0.01 e in the median, and by about 0.3 e at most, in perchlorates, where our DFT code's match a calculation with all the electrons."}, "notes": ["Sites are numbered by element in the order of the structure's list, and are given only where an element's atoms differ by 0.05 e or more.", "A Bader charge is not an oxidation state: in a salt it's usually smaller, and in an alloy it also counts how the atoms share the space.", "Our own script averages the atoms' charges, and gives any maximum of the density on a bond between two like atoms of a non-metal or metalloid to those atoms.", "The remaining notes are on the crystal's structure and ground state.", "Where the moments lie on non-metals, the gap in r²SCAN can be far narrower than a hybrid functional's.", "r²SCAN can choose the wrong magnetic order, or give one to a crystal that really has none."], "caution": "The crystal's structure or ground state is in some doubt; see the notes after the results.", "structure": {"cell": {"a": 6.105, "b": 6.125, "c": 6.422, "alpha": 61.35, "beta": 61.5, "gamma": 61.22}, "sites": [["Ba", "1a", 0, 0, 0], ["Ba", "1a", 0.2155, 0.2688, 0.2811], ["Ba", "1a", 0.4578, 0.5027, 0.5597], ["Nb", "1a", 0.7297, 0.7628, 0.754], ["O", "1a", 0.4335, 0.9141, 0.6162], ["O", "1a", 0.4518, 0.6162, 0.1041], ["O", "1a", 0.5121, 0.0171, 0.9593], ["O", "1a", 0.8624, 0.4571, 0.6536], ["O", "1a", 0.9048, -0.0029, 0.4729], ["O", "1a", 0.9976, 0.594, 0.9234]], "relaxed_in": "r²SCAN", "starting_structure": "a calculated one from the Alexandria database"}, "values": {"mean_charges_e": {"Ba": 1.57, "Nb": 2.82, "O": -1.26}, "charges_of_unlike_sites_e": {"O1": -1.36, "O2": -1.07, "O3": -1.13, "O4": -1.34, "O5": -1.3, "O6": -1.35}, "mean_basin_volumes_Å3": {"Ba": 24.3, "Nb": 9.1, "O": 15.5}}, "ground_state": {"method": "r²SCAN", "program": "our DFT code", "energy_above_hull_meV_per_atom": 93, "magnetic_order": "ferromagnetic", "kind_of_order_is_decided_in_this_method": false}, "notes_on_the_results": {"notes": ["The remaining notes are on the crystal's structure and ground state.", "The magnetic order is undecided, since the lowest states are too close to rank with confidence.", "The gap depends on the order: in r²SCAN and on the same k-points, another state, with opposed spins and no net moment, has a gap that is 0.05 eV wider."]}, "run_times": {"this_property": ["Our DFT code, r²SCAN single point with Bader charges (10 atoms, 210 k-points, spin-polarised): 42 s on 16 vCPUs (AMD EPYC)."]}}